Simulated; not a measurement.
{"formula": "C20H26CoF8N4O10", "space_group": "P-1", "property": "relaxed structure and formation energy", "method": {"name": "r²SCAN+rVV10", "program": "dft", "known_error": "On molecular and organic crystals with hydrogen in our tests, none with a Hubbard U, it put 14 formation energies 0.1 eV per atom below their measured enthalpies, and made volumes 5% too small, on average. Its competing phases and elements may have used one too. Put on one zero, their energies agreed within 0.13 meV per atom in nine of ten, but about one magnetic run in fifty ended in another state."}, "notes": ["The hull is built from a list of measured and predicted phases of these elements, in the same method. Most of those were relaxed by a learned potential and then loosely by DFT, which in a few left the potential's cell as it was.", "In our tests the cohesive energies of 22 transition metals missed by 0.4 eV per atom on average, and a compound carries its elements' errors in proportion.", "The formation energy leaves out zero-point energy, which matters with so much hydrogen.", "An organic compound can lie far above the hull and still keep, since its bonds change only over high barriers.", "The groups are judged by their atoms' distances, and leave out bonds to metals.", "A label such as N1 counts that element's sites, in the structure's order.", "Our list of phases has no other structure of this formula, so none was compared.", "Without a U, the gap in r²SCAN+rVV10 of a compound with moments on an open d shell can be several times too narrow.", "r²SCAN+rVV10 can choose the wrong magnetic order, or give one to a crystal that really has none."], "caution": "Some of these results are doubtful; see the notes after them.", "values": {"formation_energy_eV_per_atom": -0.662, "energy_above_hull_meV_per_atom": 250, "cohesive_energy_eV_per_atom": 4.64, "band_gap_eV": 1.89, "gap_is_direct": true, "least_direct_gap_eV": 1.89, "density_g_per_cm3": 1.75, "volume_Å3_per_atom": 9.52, "magnetic_order": "ferromagnetic", "kind_of_order_is_decided_in_this_method": false, "net_moment_μB_per_formula_unit": 3.0, "covalent_groups_of_non_metals_per_formula_unit": {"C6H11N2": 2, "H2O": 2, "C4F4O4": 2}, "dimensions_of_bonding": 2, "is_polar": false, "nearest_neighbours_Å": {"H–O": 0.99, "H–C": 1.08, "C–O": 1.24, "N–C": 1.33, "C–F": 1.36, "Co–O": 2.06}, "neighbours": {"N1 and N2": "3 C at 1.33 to 1.47 Å", "H1, H2, H5, H6, H7, H8, H9, H10, H11, H12 and H13": "1 C at 1.08 to 1.09 Å", "H3 and H4": "1 O at 0.99 Å, facing 1 O at 1.68 to 1.69 Å (O–H···O 162 to 163°)", "Co": "6 O (2 at 2.06, 2 at 2.09 and 2 at 2.10 Å) [CoO₆ octahedron, angles 84 to 96°]", "C1 and C2": "2 F at 1.36 Å (107° apart) and 2 C at 1.54 to 1.56 Å", "C3 and C4": "2 O at 1.24 to 1.26 Å (129° apart) and 1 C at 1.55 to 1.56 Å", "C5 and C6": "1 H at 1.08 Å, 1 C at 1.36 Å and 1 N at 1.38 Å (C–C–N 107°)", "C7": "3 H at 1.09 Å and 1 N at 1.46 Å", "C8": "2 H at 1.09 Å (109° apart), 1 N at 1.47 Å and 1 C at 1.51 Å (N–C–C 111°)", "C9": "3 H at 1.09 Å and 1 C at 1.51 Å", "C10": "1 H at 1.08 Å and 2 N at 1.33 Å (N–C–N 108°)", "O1 and O2": "1 C at 1.25 to 1.26 Å and 1 Co at 2.09 to 2.10 Å (C–O–Co 125 to 127°)", "O3 and O4": "1 C at 1.24 to 1.25 Å", "O5": "2 H at 0.99 Å (108° apart) and 1 Co at 2.06 Å", "F1, F2, F3 and F4": "1 C at 1.36 Å"}, "lowest_mixture_of_other_formulas": [{"formula": "NH4HF2", "space_group": "Pmna", "share_of_atoms": 0.377, "formation_energy_eV_per_atom": -1.183, "structure_is_from": "the Materials Project"}, {"formula": "C", "share_of_atoms": 0.246}, {"formula": "CoF2·4H2O", "space_group": "Pca2_1", "share_of_atoms": 0.163, "formation_energy_eV_per_atom": -1.322, "structure_is_by_analogy": true}, {"formula": "NH4HCO3", "space_group": "Pccn", "share_of_atoms": 0.109, "formation_energy_eV_per_atom": -0.965, "structure_is_from": "the Materials Project"}, {"formula": "CO2", "space_group": "Pa-3", "share_of_atoms": 0.087, "formation_energy_eV_per_atom": -1.384, "structure_is_from": "the Materials Project"}, {"formula": "CoCO3", "space_group": "R-3c", "share_of_atoms": 0.018, "formation_energy_eV_per_atom": -1.426, "structure_is_from": "the Materials Project"}], "energy_above_that_mixture_meV_per_atom": 250}, "structure": {"cell": {"a": 8.881, "b": 9.209, "c": 9.534, "alpha": 68.44, "beta": 88.07, "gamma": 66.04}, "sites": [["N", "2i", 0.4098, 0.4463, 0.3224], ["N", "2i", 0.4574, 0.2902, 0.5635], ["H", "2i", 0.1915, 0.6638, 0.3215], ["H", "2i", 0.253, 0.4611, 0.6335], ["H", "2i", 0.267, 1.0259, 0.9658], ["H", "2i", 0.2651, 0.8861, 0.9051], ["H", "2i", 0.311, 0.5775, 0.0938], ["H", "2i", 0.3332, 0.8814, 0.2751], ["H", "2i", 0.3795, 0.7977, 0.5906], ["H", "2i", 0.3804, 0.0194, 0.7004], ["H", "2i", 0.4347, 0.1124, 0.167], ["H", "2i", 0.4239, 0.0605, 0.3633], ["H", "2i", 0.5037, 0.3887, 0.1384], ["H", "2i", 0.4985, 0.418, 0.8601], ["H", "2i", 0.4763, 0.1921, 0.7974], ["Co", "1a", 0, 0, 0], ["C", "2i", 0.0029, 0.9234, 0.5713], ["C", "2i", 0.0135, 0.4954, 0.9209], ["C", "2i", 0.0687, 0.9244, 0.719], ["C", "2i", 0.0786, 0.3092, 0.925], ["C", "2i", 0.2874, 0.5385, 0.3882], ["C", "2i", 0.3174, 0.4395, 0.5402], ["C", "2i", 0.4327, 0.5028, 0.1621], ["C", "2i", 0.4646, 0.8539, 0.2892], ["C", "2i", 0.488, 0.011, 0.2799], ["C", "2i", 0.4887, 0.7032, 0.5698], ["O", "2i", 0.0322, 0.743, 0.0733], ["O", "2i", 0.0401, 0.9938, 0.2177], ["O", "2i", 0.2226, 0.85, 0.7543], ["O", "2i", 0.2313, 0.2325, 0.9283], ["O", "2i", 0.2531, 0.9175, 0.9949], ["F", "2i", 0.1021, 0.7768, 0.5512], ["F", "2i", 0.1344, 0.4009, 0.1718], ["F", "2i", 0.1225, 0.5639, 0.8633], ["F", "2i", 0.1528, 0.0699, 0.4236]], "relaxed_in": "r²SCAN+rVV10", "before_relaxation": {"source": "a measured one from the Crystallography Open Database", "space_group": "P-1", "cell": {"a": 9.12, "b": 9.214, "c": 9.618, "alpha": 70.05, "beta": 87.72, "gamma": 65.77}, "sites": [["N", "2i", 0.4098, 0.4382, 0.328], ["N", "2i", 0.4547, 0.2933, 0.5638], ["H", "2i", 0.188, 0.6253, 0.3405], ["H", "2i", 0.2395, 0.4602, 0.61], ["H", "2i", 0.258, 0.997, 0.976], ["H", "2i", 0.264, 0.886, 0.924], ["H", "2i", 0.3402, 0.5961, 0.1132], ["H", "2i", 0.351, 0.8683, 0.2805], ["H", "2i", 0.3859, 0.7799, 0.5795], ["H", "2i", 0.4, 0.0215, 0.7133], ["H", "2i", 0.4319, 0.091, 0.1808], ["H", "2i", 0.434, 0.0432, 0.3572], ["H", "2i", 0.4435, 0.4008, 0.1319], ["H", "2i", 0.4679, 0.4906, 0.8425], ["H", "2i", 0.4827, 0.1967, 0.7899], ["Co", "1a", 0, 0, 0], ["C", "2i", 0.0017, 0.9268, 0.5698], ["C", "2i", 0.0172, 0.4905, 0.9241], ["C", "2i", 0.0668, 0.9292, 0.7153], ["C", "2i", 0.08, 0.3047, 0.927], ["C", "2i", 0.2801, 0.5227, 0.391], ["C", "2i", 0.3083, 0.4327, 0.5373], ["C", "2i", 0.4334, 0.4905, 0.1695], ["C", "2i", 0.4674, 0.8429, 0.2914], ["C", "2i", 0.4849, 0.0029, 0.2778], ["C", "2i", 0.4861, 0.6997, 0.5655], ["O", "2i", 0.0297, 0.7446, 0.0733], ["O", "2i", 0.0388, 0.9934, 0.2174], ["O", "2i", 0.2166, 0.8568, 0.745], ["O", "2i", 0.2278, 0.2273, 0.933], ["O", "2i", 0.2508, 0.9113, 0.9949], ["F", "2i", 0.0956, 0.7791, 0.5484], ["F", "2i", 0.1212, 0.4071, 0.1708], ["F", "2i", 0.1272, 0.554, 0.8709], ["F", "2i", 0.1507, 0.0644, 0.4235]]}}, "measured": ["The calculation began from the structure of COD 7000477 (Hulvey et al., Dalton Transactions, 2009, doi:10.1039/b817542j)."], "notes_on_the_results": {"notes": ["DFT reaches this structure both by itself and after a learned potential has taken the relaxation's first steps. No distortion of lower symmetry was looked for, except any that an order of spins or orbitals brings, so the crystal may be unstable against one.", "Another state ties with parallel spins, which are shown by convention.", "The strongest bonds, judged by their lengths, form layers and separate C₆H₁₁N₂ groups, and the shortest contact between those is H–O at 2.11 Å. Between atoms other than H it is C–F at 2.95 Å.", "The formation energy is relative to N₂ molecules, H₂ molecules, ferromagnetic fcc Co (lower in r²SCAN+rVV10 than its usual form), graphite, O₂ molecules and F₂ molecules.", "The magnetic order is undecided, since the lowest states are too close to rank with confidence. The spins lie 8.9 Å or more apart and hardly couple, so they would be paramagnetic at all but the lowest temperatures.", "The band gap is direct, at Γ. Both edges of the gap belong to the minority spin. The valence bands are as high at the zone-boundary point k = (0.5, 0, 0), to within 0.01 eV. The conduction bands are as low at the zone-boundary point k = (0, 0.5, 0.5), to within 0.01 eV. Here k is in the reciprocal axes of the conventional cell."]}, "run_times": {"relaxation_and_ground_state": ["The learned potential PET-OMat, first guess at the structure, which DFT may not use (69 atoms): 52 s on 4 vCPUs (AMD EPYC).", "r²SCAN+rVV10 single point, 17 runs: from 13 s (69 atoms, 18 k-points, light settings) to 77 s (138 atoms, 12 k-points, spin-polarised, light settings) on 16 vCPUs (AMD EPYC), summing to 11 min.", "r²SCAN+rVV10 relaxation, 5 runs (spin-polarised): from 45 s (69 atoms, 18 k-points, 2 steps) to 3.8 min (138 atoms, 32 k-points, 2 steps) on 16 vCPUs (AMD EPYC), summing to 12 min.", "r²SCAN+rVV10 single point with band energies, 2 runs (69 atoms, 64 k-points, spin-polarised): 2.1 min (bands at 53 k-points) and 2.6 min (bands at 96 k-points) on 16 vCPUs (AMD EPYC).", "Together these used 7.3 vCPU-hours."]}}